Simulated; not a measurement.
{"series": "On surfaces of AlF₃, TiCl₄ hands one Cl to a metal atom that has 1 already, and leaves with one of the surface's halogen atoms", "what_changes": "the face or the site", "about": "These values are gathered from the members' own records, and the series may have further members that aren't given here. A pair of members is compared in the methods that have both. The methods disagree on it if two put it in opposite orders, each by more than any stated margin, and it's otherwise too close to tell if one is within that margin. Signs are counted likewise. A percentage is null where the mean size is within the margin. Agreement between methods doesn't show that they're right.", "quantities": [{"quantity": "the largest rise on the whole way from the reactants to the products, any desorption included, in eV", "methods_and_checks": ["A model of a step in thermal atomic layer etching. Materials and reagents are varied systematically, so this pair needn't be a known or workable etch. A star marks what is bound to the surface. Each gas is the one written molecule, though some would condense or form dimers, as those of Al and Ga do strongly. Plane-wave PAW DFT on slabs in the DFT code, with no zero-point terms. A learned potential proposed the structures, r²SCAN+rVV10 converged them, and any other method is a single point on those. This sort missed our check against the temperatures at which chlorosilanes begin to exchange Cl for F on fluoride powders, which tests only an order. Over 14 cases, the path's highest point over the free reagent in r²SCAN+rVV10 put 16 of 22 like pairs (73%) in the measured order, where the mark was 75% and chance gives 50%. No other reagent or sort of surface was tested. Si(CH₃)₄, which doesn't react, lay above SiCl₄ on 5 of the 5 fluorides that have both values, where the mark was 5 of 6. No single step's measured barrier was found. RPBE has no dispersion term, so can put a state that dispersion binds, as it does a large adsorbed molecule, far too high. The methods' agreement is therefore also counted without it. A search with twice the effort and another seed led DFT to a highest saddle or a product over 0.1 eV lower in 8 of 28 repeated cases (by up to 1.19 eV), and to another sort of outcome in 3. On bare oxides alone, it found a lower one in 4 of 7. "], "members": [{"member": "α-AlF₃(01-12) at its fivefold site", "note": "F* + TiCl₄ → Cl* + TiFCl₃. Ti goes to a terminal F that isn't bonded to that Al atom. Once the gas had left, the ligand moved to another atom. The path was followed only to where the leaving halogen is still bonded to the surface, so a saddle may follow, and the rise may be larger. Its starting surface may be metastable. No saddle was found on its path. Its own record lists a doubt. It counts from the gas bound at another site.", "r²SCAN+rVV10": 1.77, "HSE06-D3(BJ)": 1.63, "rev-vdW-DF2": 1.39, "RPBE": 0.17, "ωB97M-V": 1.65}, {"member": "α-AlF₃(01-12) at its sixfold site", "note": "F* + TiCl₄ → Cl* + TiFCl₃. Ti goes to a terminal F that isn't bonded to that Al atom. Once the gas had left, the ligand moved to another atom. No saddle was found on its path, and the barrier is unknown."}, {"member": "α-AlF₃(01-12) with one added AlF₃ unit", "note": "F* + TiCl₄ → Cl* + TiFCl₃. Ti goes to a bridging F of the same Al atom. In r²SCAN+rVV10 this path's own products lie 0.1 eV above the saddle. No path was converged up to one of its minima, so a higher saddle may lie there. In r²SCAN+rVV10 another proposed path, which the kept run didn't follow, has a saddle 0.5 eV lower. Its own record lists a doubt. It counts from the gas bound at another site.", "r²SCAN+rVV10": 2.01, "HSE06-D3(BJ)": 1.85, "rev-vdW-DF2": 1.56, "RPBE": 1.22, "ωB97M-V": 1.88}], "agreement": {"margin": 0.03, "all methods but RPBE": {"on_each_member's_sign": {"agree": 2, "disagree": 0}, "on_each_pair's_order": {"agree": 1, "disagree": 0}}, "all methods": {"on_each_member's_sign": {"agree": 2, "disagree": 0}, "on_each_pair's_order": {"agree": 1, "disagree": 0}}, "HSE06-D3(BJ) against r²SCAN+rVV10": {"on_each_member's_sign": {"agree": 2, "disagree": 0}, "on_each_pair's_order": {"agree": 1, "disagree": 0}, "mean_difference": -0.15, "mean_absolute_difference_as_percent_of_the_mean_size": 7.9, "mean_absolute_difference_in_changes_between_members_as_percent_of_their_mean_size": 8.3}, "rev-vdW-DF2 against r²SCAN+rVV10": {"on_each_member's_sign": {"agree": 2, "disagree": 0}, "on_each_pair's_order": {"agree": 1, "disagree": 0}, "mean_difference": -0.415, "mean_absolute_difference_as_percent_of_the_mean_size": 22.0, "mean_absolute_difference_in_changes_between_members_as_percent_of_their_mean_size": 29.2}, "ωB97M-V against r²SCAN+rVV10": {"on_each_member's_sign": {"agree": 2, "disagree": 0}, "on_each_pair's_order": {"agree": 1, "disagree": 0}, "mean_difference": -0.125, "mean_absolute_difference_as_percent_of_the_mean_size": 6.6, "mean_absolute_difference_in_changes_between_members_as_percent_of_their_mean_size": 4.2}, "RPBE against r²SCAN+rVV10": {"on_each_member's_sign": {"agree": 2, "disagree": 0}, "on_each_pair's_order": {"agree": 1, "disagree": 0}, "mean_difference": -1.19, "mean_absolute_difference_as_percent_of_the_mean_size": 63.2, "mean_absolute_difference_in_changes_between_members_as_percent_of_their_mean_size": 337.5}}}, {"quantity": "the adsorption energy, in eV", "methods_and_checks": ["A model of a step in thermal atomic layer etching. Materials and reagents are varied systematically, so this pair needn't be a known or workable etch. A star marks what is bound to the surface. Each gas is the one written molecule, though some would condense or form dimers, as those of Al and Ga do strongly. Plane-wave PAW DFT on slabs in the DFT code, with no zero-point terms. A learned potential proposed the structures, r²SCAN+rVV10 converged them, and any other method is a single point on those. This sort missed our check against the temperatures at which chlorosilanes begin to exchange Cl for F on fluoride powders, which tests only an order. Over 14 cases, the path's highest point over the free reagent in r²SCAN+rVV10 put 16 of 22 like pairs (73%) in the measured order, where the mark was 75% and chance gives 50%. No other reagent or sort of surface was tested. Si(CH₃)₄, which doesn't react, lay above SiCl₄ on 5 of the 5 fluorides that have both values, where the mark was 5 of 6. No single step's measured barrier was found. RPBE has no dispersion term, so can put a state that dispersion binds, as it does a large adsorbed molecule, far too high. The methods' agreement is therefore also counted without it. A search with twice the effort and another seed led DFT to a highest saddle or a product over 0.1 eV lower in 8 of 28 repeated cases (by up to 1.19 eV), and to another sort of outcome in 3. On bare oxides alone, it found a lower one in 4 of 7. "], "members": [{"member": "α-AlF₃(01-12) at its fivefold site", "note": "F* + TiCl₄ → Cl* + TiFCl₃. The gas is bound as an adduct, by its Ti to the surface's F. Once the gas had left, the ligand moved to another atom. Its starting surface may be metastable. Its own record lists a doubt.", "r²SCAN+rVV10": -1.64, "HSE06-D3(BJ)": -1.53, "rev-vdW-DF2": -1.25, "RPBE": 0.07, "ωB97M-V": -1.59}, {"member": "α-AlF₃(01-12) at its sixfold site", "note": "F* + TiCl₄ → Cl* + TiFCl₃. The gas is bound as an adduct, by its Ti to the surface's F. Once the gas had left, the ligand moved to another atom. Its own record lists a doubt.", "r²SCAN+rVV10": -1.63, "HSE06-D3(BJ)": -1.51, "rev-vdW-DF2": -1.24, "RPBE": 0.06, "ωB97M-V": -1.57}, {"member": "α-AlF₃(01-12) with one added AlF₃ unit", "note": "F* + TiCl₄ → Cl* + TiFCl₃. The gas is bound as an adduct, by its Ti to the surface's F. Its own record lists a doubt.", "r²SCAN+rVV10": -1.65, "HSE06-D3(BJ)": -1.55, "rev-vdW-DF2": -1.26, "RPBE": 0.04, "ωB97M-V": -1.6}], "agreement": {"margin": 0.03, "all methods but RPBE": {"on_each_member's_sign": {"agree": 3, "disagree": 0}, "on_each_pair's_order": {"agree": 0, "disagree": 0, "too_close_to_tell": 3}}, "all methods": {"on_each_member's_sign": {"agree": 0, "disagree": 3}, "on_each_pair's_order": {"agree": 0, "disagree": 0, "too_close_to_tell": 3}}, "HSE06-D3(BJ) against r²SCAN+rVV10": {"on_each_member's_sign": {"agree": 3, "disagree": 0}, "on_each_pair's_order": {"agree": 0, "disagree": 0, "too_close_to_tell": 3}, "mean_difference": 0.11, "mean_absolute_difference_as_percent_of_the_mean_size": 6.7, "mean_absolute_difference_in_changes_between_members_as_percent_of_their_mean_size": null}, "rev-vdW-DF2 against r²SCAN+rVV10": {"on_each_member's_sign": {"agree": 3, "disagree": 0}, "on_each_pair's_order": {"agree": 0, "disagree": 0, "too_close_to_tell": 3}, "mean_difference": 0.39, "mean_absolute_difference_as_percent_of_the_mean_size": 23.8, "mean_absolute_difference_in_changes_between_members_as_percent_of_their_mean_size": null}, "ωB97M-V against r²SCAN+rVV10": {"on_each_member's_sign": {"agree": 3, "disagree": 0}, "on_each_pair's_order": {"agree": 0, "disagree": 0, "too_close_to_tell": 3}, "mean_difference": 0.0533, "mean_absolute_difference_as_percent_of_the_mean_size": 3.3, "mean_absolute_difference_in_changes_between_members_as_percent_of_their_mean_size": null}, "RPBE against r²SCAN+rVV10": {"on_each_member's_sign": {"agree": 0, "disagree": 3}, "on_each_pair's_order": {"agree": 0, "disagree": 0, "too_close_to_tell": 3}, "mean_difference": 1.7, "mean_absolute_difference_as_percent_of_the_mean_size": 103.5, "mean_absolute_difference_in_changes_between_members_as_percent_of_their_mean_size": null}}}, {"quantity": "the reaction energy, in eV", "methods_and_checks": ["A model of a step in thermal atomic layer etching. Materials and reagents are varied systematically, so this pair needn't be a known or workable etch. A star marks what is bound to the surface. Each gas is the one written molecule, though some would condense or form dimers, as those of Al and Ga do strongly. Plane-wave PAW DFT on slabs in the DFT code, with no zero-point terms. A learned potential proposed the structures, r²SCAN+rVV10 converged them, and any other method is a single point on those. This sort missed our check against the temperatures at which chlorosilanes begin to exchange Cl for F on fluoride powders, which tests only an order. Over 14 cases, the path's highest point over the free reagent in r²SCAN+rVV10 put 16 of 22 like pairs (73%) in the measured order, where the mark was 75% and chance gives 50%. No other reagent or sort of surface was tested. Si(CH₃)₄, which doesn't react, lay above SiCl₄ on 5 of the 5 fluorides that have both values, where the mark was 5 of 6. No single step's measured barrier was found. RPBE has no dispersion term, so can put a state that dispersion binds, as it does a large adsorbed molecule, far too high. The methods' agreement is therefore also counted without it. A search with twice the effort and another seed led DFT to a highest saddle or a product over 0.1 eV lower in 8 of 28 repeated cases (by up to 1.19 eV), and to another sort of outcome in 3. On bare oxides alone, it found a lower one in 4 of 7. "], "members": [{"member": "α-AlF₃(01-12) at its fivefold site", "note": "F* + TiCl₄ → Cl* + TiFCl₃. Once the gas had left, the ligand moved to another atom. A first search with the ligand held on the reacting atom put it 0.2 eV higher in r²SCAN+rVV10. Its starting surface may be metastable. Its own record lists a doubt.", "r²SCAN+rVV10": 0.13, "HSE06-D3(BJ)": 0.1, "rev-vdW-DF2": 0.13, "RPBE": 0.17, "ωB97M-V": 0.06}, {"member": "α-AlF₃(01-12) at its sixfold site", "note": "F* + TiCl₄ → Cl* + TiFCl₃. Once the gas had left, the ligand moved to another atom. A first search with the ligand held on the reacting atom put it 0.5 eV higher in r²SCAN+rVV10. Its own record lists a doubt.", "r²SCAN+rVV10": 0.14, "HSE06-D3(BJ)": 0.1, "rev-vdW-DF2": 0.13, "RPBE": 0.16, "ωB97M-V": 0.07}, {"member": "α-AlF₃(01-12) with one added AlF₃ unit", "note": "F* + TiCl₄ → Cl* + TiFCl₃. The surface after is in the lowest form that was found with the ligand on that atom, and not the path's own. In that form the metal atom has moved by 3.6 Å, and the value includes that. Its own record lists a doubt.", "r²SCAN+rVV10": 0.25, "rev-vdW-DF2": 0.2, "RPBE": 0.28, "HSE06-D3(BJ)": 0.23, "ωB97M-V": 0.17}], "agreement": {"margin": 0.03, "all methods but RPBE": {"on_each_member's_sign": {"agree": 3, "disagree": 0}, "on_each_pair's_order": {"agree": 2, "disagree": 0, "too_close_to_tell": 1}}, "all methods": {"on_each_member's_sign": {"agree": 3, "disagree": 0}, "on_each_pair's_order": {"agree": 2, "disagree": 0, "too_close_to_tell": 1}}, "HSE06-D3(BJ) against r²SCAN+rVV10": {"on_each_member's_sign": {"agree": 3, "disagree": 0}, "on_each_pair's_order": {"agree": 2, "disagree": 0, "too_close_to_tell": 1}, "mean_difference": -0.03, "mean_absolute_difference_as_percent_of_the_mean_size": 17.3, "mean_absolute_difference_in_changes_between_members_as_percent_of_their_mean_size": 16.7}, "rev-vdW-DF2 against r²SCAN+rVV10": {"on_each_member's_sign": {"agree": 3, "disagree": 0}, "on_each_pair's_order": {"agree": 2, "disagree": 0, "too_close_to_tell": 1}, "mean_difference": -0.02, "mean_absolute_difference_as_percent_of_the_mean_size": 11.5, "mean_absolute_difference_in_changes_between_members_as_percent_of_their_mean_size": 41.7}, "ωB97M-V against r²SCAN+rVV10": {"on_each_member's_sign": {"agree": 3, "disagree": 0}, "on_each_pair's_order": {"agree": 2, "disagree": 0, "too_close_to_tell": 1}, "mean_difference": -0.0733, "mean_absolute_difference_as_percent_of_the_mean_size": 42.3, "mean_absolute_difference_in_changes_between_members_as_percent_of_their_mean_size": 8.3}, "RPBE against r²SCAN+rVV10": {"on_each_member's_sign": {"agree": 3, "disagree": 0}, "on_each_pair's_order": {"agree": 2, "disagree": 0, "too_close_to_tell": 1}, "mean_difference": 0.03, "mean_absolute_difference_as_percent_of_the_mean_size": 17.3, "mean_absolute_difference_in_changes_between_members_as_percent_of_their_mean_size": 16.7}}}]}